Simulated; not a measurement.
{"formula": "Sr2YIrO6", "space_group": "Fm-3m", "property": "magnetic ground state among collinear orders", "method": {"name": "r²SCAN", "program": "dft", "known_error": "On oxides and halides that come out as metals without a U in our tests, it told rightly whether a magnet has a net moment or is an antiferromagnet in 25 of 44, and gave moments to 32 of 38 that have no magnetic order. Its competing phases and elements may have used any of our builds. Put on one zero, their energies agreed within 0.13 meV per atom in nine of ten, but about one magnetic run in fifty ended in another state."}, "notes": ["The moments are spins alone, and a site's is that within a sphere whose radius is about 0.4 of its atom's shortest bond. That holds only a third to three quarters of a 4d or 5d ion's spin.", "The values with spin–orbit coupling rest on a further run, with no atom moved and the spins started along c. All the others leave it out.", "Without a U, r²SCAN can turn an insulating oxide or halide with moments into a metal.", "The magnetic orders were compared without spin–orbit coupling, which is strong on Ir, and can change which is lowest.", "r²SCAN can give a metal moments that are too large, or that the real one lacks, and can choose the wrong order."], "caution": "Some of these results are doubtful; see the notes after them.", "values": {"magnetic_order": "ferromagnetic", "kind_of_order_is_decided_in_this_method": true, "net_moment_μB_per_formula_unit": 2.0, "magnetisation_T": 0.17, "site_moments_μB": {"Ir": 0.86, "O": 0.12}, "spin_polarisation_at_fermi_level_percent": -100, "whole_band_gap_of_the_insulating_spin_eV": 3.7, "with_spin_orbit": {"sizes_of_spin_moments_μB": {"Ir": 0.72}, "net_spin_moment_μB_per_formula_unit": 1.69}, "without_it_on_the_same_k_points": {"sizes_of_spin_moments_μB": {"Ir": 0.86}, "net_spin_moment_μB_per_formula_unit": 2.0}, "list_of_orders": [{"order": "parallel spins", "energy_meV_per_magnetic_atom": 0}, {"order": "spins opposed in 1/4 of the Ir–Ir pairs at 5.82 Å", "energy_meV_per_magnetic_atom": 19.5}, {"order": "spins opposed in half of the Ir–Ir pairs at 5.82 Å", "energy_meV_per_magnetic_atom": 42}, {"order": "spins opposed in 2/3 of the Ir–Ir pairs at 5.82 Å", "energy_meV_per_magnetic_atom": 94}]}, "structure": {"cell": {"a": 8.234}, "sites": [["Sr", "8c", 0.25, 0.25, 0.25], ["Y", "4a", 0, 0, 0], ["Ir", "4b", 0.5, 0.5, 0.5], ["O", "24e", 0.2641, 0, 0]], "relaxed_in": "r²SCAN", "starting_structure": "a calculated one from the Open Quantum Materials Database"}, "ground_state": {"method": "r²SCAN", "program": "dft", "energy_above_hull_meV_per_atom": 33}, "notes_on_the_results": {"notes": ["By their coarse meshes of k-points, the list's energies can be several meV off.", "The polarisation is averaged over about 0.1 eV, and is negative since it favours the minority spin.", "The crystal lies 33 meV per atom above another structure of this formula, one from the Materials Project in space group P2_1/c.", "This is the lowest state found from nine collinear starts. The list's distances and energies, per Ir, are from rougher runs with fewer k-points, on the structure relaxed from parallel spins. With the full k-points, and relaxed only where that promised a gain, the best other state of short period (spins opposed in half of the pairs at 5.82 Å) lies 32 meV per Ir higher. An order that turns over less often, as with two layers up and two down, or unevenly, as with one spin in four, lies closer to parallel spins, at +16.5 meV per Ir with the full k-points, but isn't counted as the best other state. The list leaves out the state without moments, which lies at +234.", "The Ir ions lie on a symmetry axis and, by a rough count from the net moment, may have their d level partly filled. Uniform strains that split it led to no clearly lower state, but no run started from a Jahn–Teller distortion that alternates from ion to ion. So r²SCAN could have missed a gap that needs such a distortion, or an order of the orbitals or charges.", "It is a half-metal, with its gap in the majority spin.", "Spin–orbit coupling takes the ground state's density of states at the Fermi level from 0.28 to 0.22 per eV per atom.", "By the formula's charges, its Ir has four 5d electrons, and in an octahedron spin–orbit coupling usually leaves such an ion with no moment (J = 0). So the real crystal may well have no moments on Ir, and no order of them. In our tests K₂OsBr₆ and Ba₂YIrO₆ kept their moments even with the coupling, though both are really non-magnetic (Warzanowski et al., doi:10.1103/PhysRevB.108.125120, 2023; and Hammerath et al., arXiv:1707.06027, 2017)."]}}